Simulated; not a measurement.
{"formula": "LaZn3In", "space_group": "Cmme", "property": "electric field gradients and quadrupole couplings", "method": {"name": "r²SCAN", "program": "dft", "known_error": "In our tests on 74 crystals, 83 quadrupole couplings of various elements lay typically 10% from the measured ones, and within 25% four times in five, though small ones can be far off."}, "notes": ["The gradients are for atoms at rest. Vzz is the tensor's principal value of largest size. A coupling is the size of eQVzz/h, for the isotope's tabulated quadrupole moment Q (Stone, IAEA, INDC(NDS)-0833, 2021). A site's number counts its element's sites in the structure's order.", "Spin–orbit coupling is left out, which can move the gradients at and beside In. In our tests it moved some heavy elements' by next to nothing, and Bi's in Bi₂Se₃ by over half."], "caution": "Some of these results are doubtful; see the notes after them.", "values": {"sites": {"La": {"Vzz_1e21_V_per_m2": 6.08, "asymmetry": 0.03, "isotope": "139La", "quadrupole_coupling_size_MHz": 30.3, "highest_NQR_line_MHz": 6.49}, "Zn1": {"Vzz_1e21_V_per_m2": -2.98, "asymmetry": 0.57, "isotope": "67Zn", "quadrupole_coupling_size_MHz": 8.79, "highest_NQR_line_MHz": 2.5}, "Zn2": {"Vzz_1e21_V_per_m2": 0.35, "asymmetry": 0.93, "isotope": "67Zn", "quadrupole_coupling_size_MHz": 1.04, "highest_NQR_line_MHz": 0.277}, "In": {"Vzz_1e21_V_per_m2": -10.5, "asymmetry": 0.31, "Vzz_axis": "along b", "isotope": "115In", "quadrupole_coupling_size_MHz": 197, "highest_NQR_line_MHz": 32.5}}}, "structure": {"cell": {"a": 6.244, "b": 10.834, "c": 6.208}, "sites": [["La", "4g", 0, 0.25, 0.2515], ["Zn", "4a", 0.25, 0, 0], ["Zn", "8m", 0, 0.1366, 0.7746], ["In", "4b", 0.25, 0, 0.5]], "relaxed_in": "r²SCAN", "starting_structure": "a calculated one from the Alexandria database"}, "ground_state": {"method": "r²SCAN", "program": "dft", "energy_above_hull_meV_per_atom": 1, "magnetic_order": "none"}, "notes_on_the_results": {"notes": ["By Löwdin's projections, In's p orbital along the axis of Vzz holds 1.10 electrons, and the two across it 0.93 each on average. These counts move charge from anions to cations, so they compare only between sites with like neighbours, and to about 0.03 electron. In our tests an imbalance of under 0.2 electron followed the gradient poorly.", "At La, Zn1 and Zn2, a coarser mesh of k-points may change the gradient by up to a quarter, or by 0.04 × 10²¹ V/m² where it is small.", "Where the asymmetry is near 1, Vzz's sign and axis say little."]}, "run_times": {"this_property": ["r²SCAN single point with electric field gradients, 2 runs (10 atoms): 18 s (900 k-points) and 31 s (1,890 k-points) on 16 vCPUs (AMD EPYC).", "r²SCAN single point (10 atoms, 448 k-points): 36 s on 4 vCPUs (AMD EPYC).", "Together these used 15 vCPU-minutes."]}}